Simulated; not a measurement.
{"formula": "IrGeP", "space_group": "Pmn2_1", "property": "phonon spectrum", "method": {"name": "harmonic phonons by finite displacements in r²SCAN", "program": "The DFT code for the forces and phonopy 4.13 for the interpolation, with our own scripts for the force constants and sums", "known_error": "In our tests of r²SCAN on insulators without moments, the highest optical frequency at Γ, without any longitudinal shift, was typically 1.3% from the measured one (91 crystals) and the entropy at 298 K 1.2% (62), with nine in ten within about 6 and 4%, but one soft polar mode was 30% too low."}, "notes": ["The force constants are from frozen waves at 9 distinct wavevectors, on a superlattice that is at least 11 Å across.", "The sums over the modes are given whether or not the crystal survives to each temperature, and leave out anharmonicity and thermal expansion.", "An instability between the calculated wavevectors could be missed, as could a weak one to a uniform strain.", "The Debye temperature is that of a Debye spectrum with the same mean frequency, and can lie far from the usual one, which rests on the sound waves.", "The dispersion's lines are in the reciprocal axes of the conventional cell, and run from Γ up to the wave that doubles the primitive cell. A point with * is interpolated, which is least sure for the lowest branches, and can make a real mode imaginary. Without the LO–TO splitting, its longitudinal modes may be too low at ζ = 0, and any interpolated point is less sure.", "Wavevectors q are in the reciprocal axes of the conventional cell.", "The values leave out spin–orbit coupling."], "caution": "Some of these results are doubtful; see the notes after them.", "structure": {"cell": {"a": 2.904, "b": 5.388, "c": 6.101}, "sites": [["Ir", "2a", 0, 0.2265, 0], ["Ge", "2a", 0, 0.4099, 0.3724], ["P", "2a", 0, 0.0816, 0.6323]], "relaxed_in": "r²SCAN", "starting_structure": "a calculated one from the Alexandria database"}, "values": {"has_imaginary_modes": false, "highest_frequency_cm-1": 457, "optical_frequencies_at_gamma_cm-1": [117, 132, 135, 144, 148, 193, 202, 247, 263, 278, 290, 375, 401, 416, 457], "frequencies_at_zone_boundary_cm-1": {"q = (0, 0, 1/2)": [75, 75, 98, 98, 132, 132, 135, 135, 193, 193, 262, 262, 286, 286, 395, 395, 436, 436], "q = (1/2, 1/2, 0)": [88, 88, 132, 132, 177, 177, 199, 199, 218, 218, 247, 247, 367, 367, 382, 382, 412, 412], "q = (0, 1/2, 0)": [94, 102, 103, 112, 121, 139, 139, 143, 185, 201, 248, 274, 279, 289, 382, 403, 411, 452], "q = (0, 1/2, 1/2)": [100, 100, 106, 106, 129, 129, 161, 161, 175, 175, 259, 259, 287, 287, 400, 400, 433, 433], "q = (1/2, 1/2, 1/2)": [107, 107, 149, 149, 163, 163, 186, 186, 220, 220, 245, 245, 361, 361, 392, 392, 414, 414], "q = (1/2, 0, 0)": [110, 110, 151, 151, 187, 187, 188, 188, 213, 213, 243, 243, 366, 366, 382, 382, 409, 409], "q = (1/2, 0, 1/2)": [138, 138, 151, 151, 165, 165, 195, 195, 213, 213, 244, 244, 359, 359, 387, 387, 413, 413]}, "dispersion_cm-1": {"(ζ, 0, 0)": {"ζ = 0": [0, 0, 0, 117, 132, 135, 144, 148, 193, 202, 247, 263, 278, 290, 375, 401, 416, 457], "ζ = 1/8*": [41, 55, 74, 135, 144, 146, 150, 157, 193, 200, 246, 260, 295, 311, 375, 400, 411, 450], "ζ = 1/4*": [76, 95, 132, 142, 149, 164, 177, 189, 197, 197, 243, 254, 328, 348, 376, 397, 399, 435], "ζ = 3/8*": [100, 110, 149, 149, 170, 180, 185, 191, 206, 214, 242, 248, 354, 367, 379, 387, 400, 421], "ζ = 1/2": [110, 110, 151, 151, 187, 187, 188, 188, 213, 213, 243, 243, 366, 366, 382, 382, 409, 409]}, "(0, ζ, 0)": {"ζ = 0": [0, 0, 0, 117, 132, 135, 144, 148, 193, 202, 247, 263, 278, 290, 375, 401, 416, 457], "ζ = 1/8*": [27, 30, 45, 117, 130, 135, 145, 146, 192, 203, 247, 264, 278, 290, 376, 401, 415, 456], "ζ = 1/4*": [54, 59, 86, 117, 126, 137, 138, 150, 190, 203, 247, 268, 278, 290, 378, 402, 414, 455], "ζ = 3/8*": [77, 84, 113, 117, 122, 127, 139, 151, 187, 201, 248, 272, 279, 289, 381, 403, 412, 453], "ζ = 1/2": [94, 102, 103, 112, 121, 139, 139, 143, 185, 201, 248, 274, 279, 289, 382, 403, 411, 452]}, "(0, 0, ζ)": {"ζ = 0": [0, 0, 0, 117, 132, 135, 144, 148, 193, 202, 247, 263, 278, 290, 375, 401, 416, 457], "ζ = 1/8*": [19, 28, 44, 114, 132, 135, 141, 148, 193, 201, 249, 264, 278, 290, 377, 404, 414, 456], "ζ = 1/4*": [38, 55, 82, 106, 131, 133, 134, 147, 192, 199, 253, 264, 281, 289, 381, 410, 413, 452], "ζ = 3/8*": [57, 78, 92, 106, 125, 132, 133, 143, 192, 196, 258, 264, 283, 288, 387, 403, 424, 445], "ζ = 1/2": [75, 75, 98, 98, 132, 132, 135, 135, 193, 193, 262, 262, 286, 286, 395, 395, 436, 436]}}, "density_of_states": {"bin_width_cm-1": 25, "percent_of_modes": [0, 0, 1, 4, 9, 14, 9, 13, 5, 6, 5, 2, 2, 2, 4, 9, 9, 3, 0]}, "mean_frequency_cm-1": 239, "mean_frequency_by_element_cm-1": {"Ir": 154, "Ge": 202, "P": 360}, "debye_temperature_of_the_mean_frequency_K": 458, "widest_gap_cm-1": 22, "branch_groups": [{"branches": 10, "range_cm-1": [0, 220], "kinetic_energy_percent": {"Ir": 55, "Ge": 40}}, {"branches": 4, "range_cm-1": [242, 368], "kinetic_energy_percent": {"P": 46, "Ge": 44}}, {"branches": 4, "range_cm-1": [375, 457], "kinetic_energy_percent": {"P": 91}}], "zero_point_energy_meV_per_atom": 44.4, "vibrational_free_energy_meV_per_atom": {"50 K": 44, "100 K": 42, "200 K": 29, "298 K": 7, "600 K": -102, "1000 K": -305}, "vibrational_entropy_J_per_K_mol_atoms": {"50 K": 1.5, "100 K": 6.8, "200 K": 17.7, "298 K": 25.9, "600 K": 42.2, "1000 K": 54.7}, "isochoric_heat_capacity_J_per_K_mol_atoms": {"50 K": 4.1, "100 K": 11.6, "200 K": 19.2, "298 K": 22.0, "600 K": 24.1, "1000 K": 24.6}, "isochoric_specific_heat_at_298_K_J_per_g_K": 0.223, "mean_on_site_force_constant_N_per_m": {"Ir": 306, "Ge": 194, "P": 248}, "rms_displacement_along_one_axis_at_298_K_Å": {"Ir": 0.05, "Ge": 0.062, "P": 0.059}, "rms_displacement_along_one_axis_at_0_K_Å": {"Ir": 0.026, "Ge": 0.036, "P": 0.041}, "rms_displacement_by_axis_at_298_K_Å": {"Ir": {"a": 0.049, "b": 0.051, "c": 0.05}, "Ge": {"a": 0.069, "b": 0.057, "c": 0.059}, "P": {"a": 0.062, "b": 0.057, "c": 0.057}}}, "ground_state": {"method": "r²SCAN", "program": "dft", "energy_above_hull_meV_per_atom": 10, "magnetic_order": "none"}, "notes_on_the_results": {"notes": ["With so small a gap the electrons are smeared by 0.15 eV, as a metal's are, which can put some of them across it.", "The band gap in r²SCAN is too small for Born charges, so the LO–TO splitting is left out near Γ, and the top of each band of modes may be too low. So may the highest frequency, and any gap between the bands may be too wide or not be real.", "The zone's boundary is listed only where a wave doubles the cell. The softest mode there has 57% of its kinetic energy on Ir and 36% on Ge, and moves the atoms mostly along a. Ge moves furthest.", "The remaining notes are on the crystal's structure and ground state.", "In r²SCAN, a gap as narrow as this crystal's is often half the real one, or less."]}, "run_times": {"this_property": ["r²SCAN single point (6 atoms, 960 k-points): 28 s on 4 vCPUs (AMD EPYC).", "r²SCAN single point, 71 runs: from 14 s (6 atoms, 960 k-points) to 79 s (24 atoms, 240 k-points) on 16 vCPUs (AMD EPYC), summing to 43 min.", "phonopy, phonon spectrum and thermal properties from given force constants (6 atoms): 2 s on 4 vCPUs (AMD EPYC).", "phonopy, phonon density of states from given force constants (6 atoms): 2 s on 4 vCPUs (AMD EPYC).", "phonopy, phonon dispersion from given force constants (6 atoms): 2 s on 4 vCPUs (AMD EPYC).", "Together these used 11 vCPU-hours."]}}